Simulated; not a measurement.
{"formula": "LaPtZn3", "space_group": "Cmcm", "property": "surface energy and work function", "of": {"face": "(1 1 0)", "termination": "Zn, with La at 0.62 Å beneath it as cut"}, "method": {"name": "r²SCAN on a slab", "program": "dft", "known_error": "In our r²SCAN tests, work functions were 0.2 eV too low on average and up to 0.7 (37 faces of 16 crystals), and five elements' mean surface energies within 21% of measurement; compounds' are untested."}, "notes": ["The surface stress is rough: in our test on one face of a metal, it went from 0.8 to 1.9 N/m with the mesh and the thickness.", "The cut breaks 15.5 La–Zn (3.27 to 3.33 Å), 10.3 Zn–Zn (2.55 Å) and 5.2 La–Pt (3.02 Å) bonds per nm², for the two new faces together.", "The slab is bare and stoichiometric. A learned potential (PET-OMat) chose its cut and starting positions, from which r²SCAN relaxed it. A reconstruction may have been missed, and no other thickness was tried.", "The values leave out spin–orbit coupling."], "structure": {"cell": {"a": 5.74, "b": 10.282, "c": 6.584}, "sites": [["La", "4c", 0, 0.2361, 0.25], ["Pt", "4c", 0, 0.6446, 0.25], ["Zn", "4c", 0, 0.8881, 0.25], ["Zn", "8e", 0.2736, 0, 0]], "relaxed_in": "r²SCAN", "starting_structure": "a calculated one from the Alexandria database", "slab": {"atoms": 30, "thickness_A": 15.0, "surface_cell": {"a": 6.58, "b": 5.89, "gamma": 90.0}}}, "values": {"surface_energy_J_per_m2": 1.03, "work_function_eV": 3.49, "tensile_surface_stress_averaged_over_directions_N_per_m": 1.3, "outer_atoms_move_out_from_slab_middle_A": {"Zn": -0.06}}, "ground_state": {"method": "r²SCAN", "program": "dft", "energy_above_hull_meV_per_atom": 24, "magnetic_order": "none"}, "run_times": {"this_property": ["The learned potential PET-OMat, first guess at the structure, which DFT may not use (10 atoms): 9 s on 4 vCPUs (Intel Xeon).", "The learned potential PET-OMat, screening and relaxations of candidate slabs, 3 runs (at most 112 atoms): from 67 s (1 face) to 5.8 min (13 faces) on 16 vCPUs (AMD EPYC), summing to 8.1 min.", "r²SCAN relaxation in a fixed cell, 5 runs (cell with vacuum): from 36 s (30 atoms, 49 k-points, 5 steps) to 9.3 min (60 atoms, 20 k-points, 9 steps) on 16 vCPUs, summing to 15 min.", "r²SCAN single point, 9 runs: from 14 s (10 atoms, 10×10×10 k-mesh) to 6.6 min (60 atoms, 60 k-points, cell with vacuum) on 16 vCPUs, summing to 17 min.", "Together these used 11 vCPU-hours.", "These runs were for 5 cuts of its faces together."]}}